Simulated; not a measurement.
{"material": "amorphous W₇₂Y₁₅N₁₃", "nominal_atomic_percent": {"N": 13.0, "W": 72.0, "Y": 15.0}, "how_its_cells_were_made": "The learned potential PET-MAD-S 1.6 cooled 6 melts of about 100 atoms (starting temperature 4500 K) at 99 K/ps, with its pressure corrected to DFT's, to 45% of their starting temperature, and then to 300 K in a few ps. VASP, in r²SCAN at one k-point, without spin, then relaxed each glass's atoms and volume at 0 K. Springs keep nitrogen atoms from pairing while a cell is hot, so a real melt might lose that nitrogen as gas. So fast a quench leaves more disorder than a real glass has, and the composition may really crystallise or unmix.", "caution": "Some of these results are doubtful; see the notes after them.", "cell": "Number 2 of 6. One cell's values scatter about the glass's.", "atoms_in_the_cell": {"N": 13, "W": 72, "Y": 15}, "structure": {"method": "A learned potential's quench, relaxed in r²SCAN by VASP.", "cubic_cell_side_angstrom": 11.964, "positions_angstrom": {"N": [[0.65, 7.59, 3.94], [9.47, 9.36, 8.89], [10.82, 4.17, 5.98], [3.9, 5.0, 0.21], [9.77, 10.33, 0.89], [5.68, 9.37, 11.46], [11.11, 7.85, 7.01], [0.25, 11.28, 10.02], [8.57, 7.99, 11.09], [1.5, 10.75, 7.03], [4.35, 7.99, 9.26], [11.39, 4.93, 9.2], [7.96, 10.92, 2.65]], "W": [[3.93, 1.16, 2.38], [3.76, 2.93, 5.24], [3.17, 11.84, 6.37], [1.94, 11.27, 2.02], [6.23, 11.45, 11.23], [1.01, 1.69, 1.89], [3.98, 9.68, 10.21], [9.8, 5.5, 2.04], [5.51, 8.22, 2.63], [6.85, 3.01, 5.39], [9.63, 1.06, 7.9], [7.22, 5.43, 7.4], [5.6, 2.19, 10.1], [1.0, 5.79, 2.8], [6.08, 11.4, 2.25], [1.19, 0.88, 11.35], [10.76, 2.02, 11.78], [8.34, 0.77, 3.68], [3.72, 0.24, 11.55], [6.0, 5.5, 4.93], [3.82, 4.58, 10.1], [10.99, 5.21, 11.25], [7.1, 5.84, 2.05], [2.18, 0.91, 4.33], [9.92, 11.18, 5.56], [3.38, 5.54, 4.93], [9.79, 8.5, 5.72], [7.85, 7.61, 3.78], [2.63, 4.81, 7.51], [8.46, 10.04, 7.46], [6.18, 1.76, 0.91], [4.34, 10.09, 1.01], [6.77, 4.8, 9.87], [11.7, 1.28, 9.28], [11.48, 3.51, 7.69], [5.74, 10.59, 6.64], [5.27, 1.48, 7.2], [5.87, 4.29, 0.32], [4.82, 8.02, 4.95], [0.2, 0.57, 6.51], [5.45, 0.72, 4.49], [4.06, 10.51, 4.11], [7.19, 10.06, 4.5], [11.88, 3.96, 1.36], [7.14, 0.04, 8.81], [8.69, 0.35, 1.05], [1.88, 2.36, 7.22], [5.0, 3.91, 7.6], [4.17, 5.93, 2.39], [2.59, 3.59, 2.78], [8.34, 6.16, 11.52], [11.44, 0.44, 3.84], [5.18, 3.53, 2.98], [3.34, 2.93, 0.34], [9.49, 3.84, 9.63], [4.81, 6.37, 8.28], [8.74, 3.58, 0.43], [7.6, 0.47, 6.19], [7.65, 2.8, 7.98], [2.01, 11.68, 8.89], [9.71, 10.06, 3.16], [3.04, 2.1, 9.5], [10.7, 7.59, 3.47], [9.73, 2.21, 5.56], [4.58, 11.62, 8.87], [0.95, 3.63, 10.25], [7.71, 3.32, 2.9], [1.93, 5.56, 0.42], [11.33, 11.59, 1.39], [10.18, 2.32, 2.53], [8.13, 1.75, 10.65], [7.15, 7.83, 6.3]], "Y": [[0.83, 9.83, 4.87], [1.41, 6.66, 9.56], [9.79, 7.05, 8.81], [9.11, 5.21, 5.02], [9.73, 10.89, 10.53], [0.31, 6.32, 5.95], [1.37, 9.75, 11.37], [2.38, 8.28, 2.51], [4.79, 7.11, 11.55], [0.42, 3.38, 4.62], [11.63, 9.84, 8.14], [3.19, 8.89, 7.35], [6.83, 8.66, 9.51], [10.7, 8.09, 0.5], [7.68, 9.16, 0.88]]}}, "density": {"method": "The volume that VASP's r²SCAN gave after the learned potential's quench.", "known_error": "Against 31 measured amorphous metals it was 3% high on average, and its root-mean-square error in a change was 9%.", "g_per_cm3": 14.3}, "resistivity": {"method": "Calculated by the Kubo–Greenwood formula, in r²SCAN without spin, by our plane-wave PAW DFT code, at 500 eV on a shifted 3×3×3 mesh. The formula's delta function is broadened to a half-width of 0.1 eV at 1/e of its height. The conductivity is averaged over the axes. The structure is VASP's relaxed one, with no thermal motion, so the temperature enters only by the Fermi function. Spin–orbit coupling, localisation beyond the cell, and a real sample's impurities, voids and surfaces are left out.", "known_error": "It narrowly missed our bar on 93 measured amorphous metals with under 40% of Mn, Fe and Co. It was about 10% low on average, and the root-mean-square error of the logarithm was 26% (32% among films), against 53% for one constant. By a split made afterwards, the 71 that are based on transition metals give 21% against 28%, with 83% of clearly different pairs in the right order, where our bar is 85%. All ten that measure over 300 µΩ cm came out at 0.4 to 0.7 of that. Only one of the 93 held nitrogen, and none was a boride or phosphide of an early transition metal.", "cautions": ["Some of these results are doubtful; see the notes after them."], "at_300_k_microohm_cm": 220.0, "at_other_broadenings_microohm_cm": {"0.05 eV": 232.0, "0.2 eV": 202.0, "0.4 eV": 188.0}, "notes_on_the_results": {"cautions": ["In this cell, the program found no broadening at which the conductivity is level at 300 K.", "The ten checked alloys that were calculated at over 200 µΩ cm came out at 0.5 to 1.4 of their measured values, and mostly too low."]}}, "density_of_states": {"method": "Our sums over the same levels, in r²SCAN without spin, by our plane-wave PAW DFT code, each broadened by exp(−x²/s²) with s = 0.15 eV, and counting both spins.", "known_error": "It wasn't checked against measurements. A measured Sommerfeld coefficient is larger than the bare one, by the electrons' coupling to vibrations and spins.", "at_the_fermi_level_per_ev_and_atom": 0.57}, "notes_on_the_results": {"caution": ["Some or all of this alloy's cells have partly unmixed, into domains about as wide as a cell. So the values can depend on the cell's size, and needn't be a uniform glass's."]}, "run_times": ["r²SCAN ground state and Kubo–Greenwood sums in our DFT code (100 atoms): 298 s on 16 vCPUs (AMD EPYC)."]}